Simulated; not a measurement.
{"step": "MoOBr4* → MoBr4* + O*", "face": "Mo(321)", "about": "Part of a network of reactions for the thermal atomic layer deposition of Mo on itself. The slab was cut from the crystal at rev-vdW-DF2's lattice (a = 3.149 Å), and is 8.2 Å thick, with its lowest 45% of atoms held. It has narrow (110) terraces, between close-packed steps. In rev-vdW-DF2's tests of this slab with Cl, CO and an adatom, a finer k-mesh than the energies' moved an energy of adsorption by up to 0.02 eV (0.9%), a wider cell (where the site was the same) by 0.010 eV (0.5%), and more held layers by 0.007 eV (0.4%), where the percentages are of those energies' mean size.", "method": "Plane-wave PAW DFT in our DFT code. rev-vdW-DF2 made the structures and vibrations, from starts that learned potentials proposed, and r²SCAN+rVV10, optB88-vdW and RPBE are single points on those structures. optB88-vdW is close kin to rev-vdW-DF2, so their agreement shows little, and RPBE has no dispersion, so it binds large fragments too weakly. A star marks what is adsorbed. Each fragment is alone in its cell on a clean face, where a film that grows is crowded and rough. Energies are electronic, with no zero-point energy unless they say so. The slab is Mo66, with its lowest 30 atoms held, in a cell of 1.11 nm² by 25 Å, with a dipole correction. Its k-mesh is 2×2 shifted for structures and 3×3 for energies, which are extrapolated from a Gaussian smearing of 0.2 eV. Each energy had a search for lower electronic states. rev-vdW-DF2's also tested for a magnet, and the other methods have spin only where it found one. Wavenumbers are with the slab held still, so by the reduced mass the stretch of a bond to one of its atoms is too low, by up to about half where that atom is much the lighter. Reactants and products are each at their lowest found, and apart, from runs that aren't among those timed here. For a metal complex that any cycle doses, a whole silane, H2, O2, O3 and N2O, that is only among the forms in which it lands from the gas. Free molecules and solids were relaxed in rev-vdW-DF2 too, in cells and meshes of their own, and each method has one cutoff for them and the slab. Atoms count as bonded within 1.22 times the sum of their covalent radii plus 0.1 Å, and hollows of different stacking aren't told apart.", "search": "The learned potential PET-MAD began 18 scans and 40 guesses with the bonds half made, and refined the lowest, which it also tried at 24 other places. Another learned potential climbed from 32 copies of the lowest tops. DFT tried 2 of the lowest paths, and a lower one may exist. Moves between sites and conformers are taken to be faster than the step. One calculator jumped between all these structures, which is the likely cause of any warning on its trajectory's energy.", "known_errors": ["Against 15 barriers of small molecules on Ru, Rh, Ir and NiAl, derived from measurements (three are those of functionals that match molecular beams, one of them RPBE), the mean absolute error was 0.41 eV (46% of the mean size) in rev-vdW-DF2, 0.50 (55%) in r²SCAN+rVV10, 0.35 (39%) in optB88-vdW and 0.16 (18%) in RPBE. On average rev-vdW-DF2 put the 7 from the gas 0.56 eV (77%) too low, the 5 splittings on the surface 0.29 eV (31%) too low and the 3 recombinations 0.28 eV (22%) too high. In rev-vdW-DF2, 29 differences between them of over 0.2 eV (0.87 on average) were 58% off, and 86% had the right sign. So rev-vdW-DF2 missed our pass mark (0.2 eV and 25%, with differences under 50% off and 85% right in sign). RPBE met it. Trends between faces are barely tested. No measured case had a halogen, a precursor or a large ligand, or was on Mo or a silicide.", "In all 26 whole reactions that were checked against tabulated enthalpies (of metal halides, carbonyls and RuO₄), all four methods put the way from the gaseous precursor to the film too far uphill, by a mean 1.6 to 1.9 eV a molecule (47% to 57% of the mean size). Their spread doesn't show this error, and how it's shared among the steps is unknown.", "A random 162 steps were searched again on PET-MAD alone, about three times as hard and from another seed. In rev-vdW-DF2 its top was over 0.1 eV lower (about 14% of a typical barrier) in 24, and that much higher in 11. Only 10 of the lower ones were converged saddles that lead to the products, and those were at most 0.5 eV lower.", "As a test of the program alone, VASP made r²SCAN+rVV10 single points on the same structures for 1099 steps of smaller fragments without spin. Its barriers differed from our DFT code's by a mean 0.004 eV (0.6% of their mean size), and by at most 0.03."], "outcome": "On the lowest proposed path DFT couldn't converge this step's saddle, so the barrier is only an estimate, which may be too high or too low. The top is no stationary point: DFT relaxed it with its reacting coordinates held where PET-MAD's path was highest, and with springs on any other bond within the adsorbate that was about to part. ", "reaction_energy_eV": {"rev-vdW-DF2": -1.59, "r²SCAN+rVV10": -1.77, "optB88-vdW": -1.6, "RPBE": -1.43, "range": "0.34 eV, 21% of their mean size (0.18 eV without RPBE)", "signs": "agree"}, "in_rev-vdW-DF2": {"apart": {"MoOBr4*": "Mo to 3 Mo; Br to 3 Mo (×2); Br to 2 Mo; O to 2 Mo", "MoBr4*": "Mo to 4 Mo; Br to 2 Mo (×3); Br to 3 Mo", "O*": "O to 3 Mo"}, "at_the_top": {"bonds_to_the_slab_Å": {"Mo1–Mo(s)": [2.57, 2.59, 2.87], "Br2–Mo(s)": [2.68], "Br3–Mo(s)": [2.75, 2.81, 2.85], "Br5–Mo(s)": [2.62, 2.72], "O6–Mo(s)": [1.89, 1.99]}, "own_bonds_Å": {"Mo1–Br2": 2.52, "Mo1–Br3": 2.78, "Mo1–Br4": 2.48, "Mo1–Br5": 2.68}, "bader_charge_e": -2.0, "bader_charges_e": {"Mo1": 0.85, "Br2": -0.46, "Br3": -0.49, "Br4": -0.47, "Br5": -0.44, "O6": -1.0}, "work_function_eV": {"clean": 4.45, "with_it": 5.11}, "d_band_centre_of_the_bonded_atoms_when_clean_eV": -0.18, "largest_move_of_a_slab_atom_Å": 0.21, "wavenumbers_cm-1": "36i 21 42 50 73 78 95 99 115 118 128 140 150 184 219 265 398 583", "structure_Å": "Mo1 0.00 0.00 1.68; Br2 -2.50 0.29 1.71; Br3 -0.39 -2.72 1.29; Br4 0.74 -0.77 3.92; Br5 0.53 2.51 2.44; O6 2.87 0.52 1.46; Mo(s) -1.41 0.85 -0.67; Mo(s) 0.59 -1.00 -0.62; Mo(s) 1.60 1.40 0.20; Mo(s) -0.35 -3.44 -1.46; Mo(s) -2.40 -4.22 0.02; Mo(s) -0.40 3.22 0.11; Mo(s) 3.63 -0.54 0.09"}}, "notes": ["Past the top further bonds part, to give MoBr2* + 2 Br* + O*, so the path doesn't end at the equation's products, and any backward rate follows only from detailed balance.", "No barrier was sought between the gas and its adsorbed state."], "run_times": ["a search for a fragment's poses with the learned potential PET-MAD (72 atoms): 682 s on 16 vCPUs (AMD EPYC).", "a search for a step's saddles with the learned potential PET-MAD (72 atoms): 1,092 s on 16 vCPUs (AMD EPYC).", "rev-vdW-DF2 search for a saddle and its ends in our DFT code, with the learned potential PET-MAD choosing the steps, 2 runs (72 atoms): 1,231 to 3,709 s each on 16 vCPUs (AMD EPYC).", "rev-vdW-DF2 relaxation of a slab in our DFT code (66 atoms): 29 s on 16 vCPUs (AMD EPYC).", "rev-vdW-DF2 single point on a slab in our DFT code, with a search for lower electronic states, 3 runs (66 to 72 atoms): 16 to 334 s each on 16 vCPUs (AMD EPYC).", "r²SCAN+rVV10 single point on a slab in our DFT code, with a search for lower electronic states, 2 runs (66 to 72 atoms): 117 to 463 s each on 16 vCPUs (AMD EPYC, Intel Xeon).", "optB88-vdW single point on a slab in our DFT code, with a search for lower electronic states, 2 runs (66 to 72 atoms): 36 to 112 s each on 16 vCPUs (AMD EPYC, Intel Xeon).", "RPBE single point on a slab in our DFT code, with a search for lower electronic states, 2 runs (66 to 72 atoms): 34 to 49 s each on 16 vCPUs (AMD EPYC).", "searches for saddles and their ends with a learned potential, and not DFT (72 atoms): 27 s on one shared H100.", "rev-vdW-DF2 force constants of an adsorbate by finite differences in our DFT code (72 atoms): 474 s on 16 vCPUs (AMD EPYC)."]}